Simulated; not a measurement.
{"formula": "LaRhCuGa2", "space_group": "P4/nmm", "property": "plasma frequency and Fermi velocity", "method": {"name": "r²SCAN", "program": "The DFT code and BoltzTraP2 26.3.1", "known_error": "In our tests on 28 metals, its plasma frequencies missed the measured ones by 13% in the median and were mostly too high, most of all in the magnets Fe and FeSn, at 1.7 and 2.6 times the measured."}, "notes": ["BoltzTraP2 interpolated the bands from 288 irreducible k-points. The sums over the Fermi surface are at 300 K, without spin–orbit coupling. The plasma frequency is Drude's, unscreened. All electrons are taken to have one mean free path λ, which isn't calculated. Correlations that make electrons heavier are left out."], "values": {"plasma_frequency_eV": 4.18, "rms_fermi_velocity_1e5_m_per_s": 5.03, "resistivity_times_mean_free_path_1e-16_ohm_m2": 15.6, "lowest_plasma_frequency_eV": 3.76, "highest_plasma_frequency_eV": 4.37, "resistivity_times_mean_free_path_along_best_axis_1e-16_ohm_m2": 14.0, "resistivity_times_mean_free_path_along_worst_axis_1e-16_ohm_m2": 20.1}, "structure": {"origin_choice": 2, "cell": {"a": 4.309, "c": 9.941}, "sites": [["La", "2c", 0.25, 0.25, 0.2459], ["Rh", "2a", 0.75, 0.25, 0], ["Cu", "2c", 0.25, 0.25, 0.6271], ["Ga", "2b", 0.75, 0.25, 0.5], ["Ga", "2c", 0.25, 0.25, 0.8763]], "relaxed_in": "r²SCAN", "starting_structure": "a calculated one from the Open Quantum Materials Database"}, "ground_state": {"method": "r²SCAN", "program": "dft", "energy_above_hull_meV_per_atom": 1, "magnetic_order": "none"}, "notes_on_the_results": {"notes": ["The plasma frequency is 4.37 eV in the ab plane and 3.76 along c, with a root mean square of 4.18. On their own k-mesh, these sums have 0.49 states per eV and atom at the Fermi level.", "The resistivity times λ is 14.0 × 10⁻¹⁶ Ω m² in the ab plane and 20.1 along c, with a harmonic mean of 15.6."]}, "run_times": {"this_property": ["r²SCAN single point with band energies (10 atoms, 256 k-points, bands at 50 k-points): 18 s on 4 vCPUs (AMD EPYC).", "r²SCAN single point with band energies, 4 runs (10 atoms, 256 k-points): from 11 s (bands at 126 k-points) to 24 s (bands at 320 k-points) on 16 vCPUs (AMD EPYC), summing to 68 s.", "BoltzTraP2, band interpolation and Boltzmann transport, 3 runs (10 atoms): from 4 s (6 bands, 50 irreducible k-points) to 5 s (7 bands, 288 irreducible k-points) on 4 vCPUs (Intel Xeon), summing to 13 s.", "Together these used 20 vCPU-minutes."]}}